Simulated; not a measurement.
{"formula": "C4H7N3O", "space_group": "P2_1/c", "property": "orbital make-up of the electronic states", "method": {"name": "r²SCAN+rVV10, with Löwdin's projections of the states", "program": "our DFT code", "known_error": "In our tests on 61 crystals, our DFT code and VASP agreed within 0.05 eV on a centre and 1 point on a share nine times in ten, but another choice of orbitals often changes a share by 10 to 60% of itself, and typically moves a centre by 0.1 eV, or by 0.3 for an early metal's d and 0.7 for a metal's p."}, "notes": ["Our DFT code projects the states on free atoms' orbitals, made orthogonal by Löwdin's method, and our own script averages over energy, so counts and shares are approximate.", "A shell's centre is the mean energy of the middle 80% of its filled states, over all its element's atoms, and its marks are the means around their 10% and 90% points. Its count includes its share of the bonds, so a formally empty shell has one too.", "What a shell has below the lowest energy that is counted, as in the 2s bands of N, O and F, is left out, so its count can be short.", "Energies are from the valence-band top, and states are counted down to −12 eV. A shell may have gaps between its marks, so its centre is a mean and needn't be a level. Weight in a distant band can pull a mark far out, and the centre too.", "The shares of the highest filled and the lowest empty state are means over any states that are degenerate with them. Those within 0.3 eV can differ, since a flatter band nearby can outweigh that state.", "The rest of the states lies in shells that aren't named, such as most elements' outer s, or in no orbital, as between the atoms.", "The remaining notes are on the crystal's structure and ground state.", "In a crystal of molecules, the gap in r²SCAN+rVV10 was typically 35 to 45% narrower than by G₀W₀ in our tests."], "structure": {"cell": {"a": 5.587, "b": 13.857, "c": 6.84, "beta": 107.69}, "sites": [["C", "4e", 0.0133, 0.1524, 0.4249], ["C", "4e", 0.2198, 0.6092, 0.4412], ["C", "4e", 0.3095, 0.5615, 0.1132], ["C", "4e", 0.437, 0.6747, 0.5487], ["H", "4e", 0.0469, 0.6336, 0.4673], ["H", "4e", 0.1552, 0.1961, 0.3905], ["H", "4e", 0.2085, 0.1395, 0.8486], ["H", "4e", 0.2574, 0.5351, 0.496], ["H", "4e", 0.3939, 0.7487, 0.4913], ["H", "4e", 0.4542, 0.6742, 0.7125], ["H", "4e", 0.4754, 0.519, 0.1841], ["O", "4e", 0.3383, 0.1426, 0.9855], ["N", "4e", 0.0037, 0.634, 0.8915], ["N", "4e", 0.1754, 0.6084, 0.2195], ["N", "4e", 0.2097, 0.5753, 0.9153]], "relaxed_in": "r²SCAN+rVV10", "starting_structure": "a measured one from the Crystallography Open Database"}, "values": {"filled_shells": {"C 2p": {"electrons_per_atom": 2.7, "centre_eV": -4.99, "lower_mark_eV": -9.3, "upper_mark_eV": -0.8}, "H 1s": {"electrons_per_atom": 0.7, "centre_eV": -5.53, "lower_mark_eV": -9.9, "upper_mark_eV": -1.8}, "O 2p": {"electrons_per_atom": 4.8, "centre_eV": -2.83, "lower_mark_eV": -7.4, "upper_mark_eV": -0.1}, "N 2p": {"electrons_per_atom": 3.4, "centre_eV": -3.96, "lower_mark_eV": -10.0, "upper_mark_eV": -0.6}}, "shares_within_0.3_eV_of_the_valence_band_top_percent": {"O 2p": 56, "C 2p": 21, "N 2p": 13, "H 1s": 8, "the rest": 2}, "shares_within_0.3_eV_of_the_conduction_band_bottom_percent": {"C 2p": 44, "N 2p": 44, "H 1s": 2, "the rest": 9}, "shares_of_the_highest_filled_state_percent": {"O 2p": 62, "C 2p": 16, "N 2p": 11, "H 1s": 9, "the rest": 2}, "shares_of_the_lowest_empty_state_percent": {"C 2p": 52, "N 2p": 36, "H 1s": 2, "the rest": 10}}, "ground_state": {"method": "r²SCAN+rVV10", "program": "our DFT code", "energy_above_hull_meV_per_atom": 232, "magnetic_order": "none"}, "notes_on_the_results": {"notes": ["The remaining notes are on the crystal's structure and ground state.", "Its volume ends 6% smaller than in the measured structure from which it began. The calculation leaves out thermal and zero-point expansion."]}, "run_times": {"this_property": ["Our DFT code, r²SCAN+rVV10 single point with density of states (60 atoms, 60 k-points, 396-point k-mesh for the density of states): 61 s on 16 vCPUs (AMD EPYC)."]}}